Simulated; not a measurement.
{"film": "amorphous In–Ga–Zn oxide (In:Ga:Zn = 2:3:1)", "defect": "one H in an oxygen vacancy", "method": "Plane-wave PAW DFT in VASP 6.6.1, with the potentials In_d, Ga_d_GW, Zn, O and H, at 450 eV, in a periodic amorphous cell of about 72 metal atoms, made self-consistent at the one k-point (¼, ¼, ¼). Each run begins with a rough one in PBEsol, which in a charged cell gives a BRMIX warning, as it starts from neutral atoms. Every run is a single point at a structure that r²SCAN relaxed in our DFT code, in a cell that a learned potential had quenched. A defect's structure is a minimum from a search about one site. It needn't be the lowest there, nor its charge the stable one. The cell has one defect for about 100 O, and a uniform background cancels any charge. Its O are matched to the perfect film's by the least movement, which also names any vacant site, and a distance from the defect is from the nearest of that site and its H. r²SCAN and LAK are meta-GGAs, and HSE06 is a screened hybrid. A quadrupole coupling, as NMR sees it, is C_Q = eQV_zz/h, where V_zz is the largest principal value in size of the electric field gradient at the nucleus, with the atoms at rest and no spin. η is that tensor's asymmetry, from 0 to 1, and near 1 the sign of C_Q means little. Q is 2.85783 for ²H, −25.58 for ¹⁷O, 772 for ¹¹⁵In, 107 for ⁷¹Ga and 122 for ⁶⁷Zn, in mb (Pyykkö, Mol. Phys. 116, 1328, 2018), the last good to 8%. The cores are frozen, so their polarisation is left out. The atoms described are any H, any hydroxyl's O, the nearest metal to any H on metal and, where electrons are trapped, the nearby metal or pair of metals whose spheres gain most s electrons in r²SCAN. Beside an H, those must also match the metals that hold the electrons in our DFT code. If that leaves no O or no metal, the most changed one is added, which is that within 4 Å whose 1s level the defect moves most, up or down. In, Ga and Zn count as bonded to O within 2.65, 2.35 and 2.5 Å, and to H within 2.45, 2.2 and 2.25, and H to O within 1.3.", "film's_making": "The film is modelled by 8 cubic, periodic and stoichiometric cells of 174 atoms, with no surface and no hydrogen of their own. A learned potential cooled each from a melt, at 10 K/ps from 1,900 to 700 K, at no pressure. r²SCAN relaxed the cells to zero pressure, though a cube keeps a shear stress of about 1 GPa, and aged them: it put a vacancy (neutral, and +2) or a proton at each O, or a hydride beside each metal atom, relaxed, undid that and relaxed again, and kept any form that was over 0.04 eV lower with no O–O or metal–metal bond. A wider search can still find lower ones. A sputtered or ALD film isn't made so, and its structure may differ.", "known_errors": "Against PySCF's r²SCAN with all electrons in 11 small molecules, the gradients at In, Ga and Zn were on average 10 to 12% too small with the usual potentials, and 2 to 4% with semicore ones, which free the next s and p shells. With either they were about 4% too small at O, and 3% too large at H. In four cells of amorphous InGaZnO₄, semicore potentials raised In's by 10%, Ga's by 9% and Zn's by 4%. No value here is corrected for that. In five defects' cells with the usual potentials, a cutoff of 600 eV or four k-points moved an element's in r²SCAN by under 1% on average. No larger cell was tried, and no second code has repeated a film.", "lab_check": "Against seven measured couplings of Zn, Ga and O in crystalline oxides and hydroxides, r²SCAN's median miss was 20%, which misses our bar of 15%, LAK's 20% and HSE06's 18%. r²SCAN's were 20 to 26% too small at three Ga, 43% at the one Zn, and up to 17% too large at three O. With semicore potentials, which we tried afterwards, its median miss was 18%. We found none at In or H, or in a film.", "series": "Quadrupole couplings: single H atoms in oxygen vacancies in amorphous In–Ga–Zn oxide (In:Ga:Zn = 2:3:1)", "cell": {"name": "cell 7, site 124", "atoms_with_no_defect": "In24 Ga36 Zn12 O102", "side_Å": 12.98, "film's_density_g/cm³": 5.81}, "charge": "+1", "hydrogen_is": "H on metal", "metals_about_the_vacant_site_in_the_perfect_film": "InGa2", "atoms_within_4_Å_of_the_defect_or_described_below,_by_their_numbers_in_this_cell,_xyz_in_Å": "the vacant site: -0.06 -0.23 -0.07; H 173: 0.00 0.00 0.00; Ga 27: -0.57 1.52 -0.04; In 19: 0.80 -1.12 1.42; O 131: 0.74 -0.68 -2.57; O 126: 1.82 -2.22 -0.37; O 145: 0.14 2.25 -1.62; O 148: -0.54 0.05 2.73; O 83: -2.40 1.50 0.02; Ga 31: -0.45 -2.04 -2.22; O 136: 2.40 0.63 1.61; O 144: -0.06 2.78 1.19; O 86: -1.15 -3.00 -0.88; Ga 47: 1.24 1.20 -2.71; O 172: -0.48 -2.69 1.98; O 161: 2.79 0.63 -1.73; O 92: -2.16 -1.23 -2.48; Ga 24: 2.85 -1.23 -1.57; In 5: 1.87 2.66 1.98; O 168: -3.59 -1.65 0.14; Ga 53: -2.93 -2.43 -1.28; Zn 63: -3.85 0.21 0.26; O 111: 2.26 -1.85 2.70", "nuclei": [{"nucleus": "²H of atom 173", "is": "an H on metal", "neighbours_(and_how_many_O_each_metal_has)": "Ga at 1.62 Å (3 O), In at 1.98 Å (5 O); nearest O at 2.77 and 2.77 Å", "C_Q_MHz": {"r²SCAN": 0.077, "LAK": 0.081, "HSE06": 0.079}, "η": {"r²SCAN": 0.21, "LAK": 0.21, "HSE06": 0.21}}, {"nucleus": "¹⁷O of atom 92", "is": "the most changed O within 4 Å", "neighbours_(and_how_many_O_each_metal_has)": "Ga at 1.86 Å (4 O), Ga at 1.91 Å (4 O), In at 2.11 Å (5 O)", "from_the_defect_Å": 3.36, "in_the_perfect_film": "Ga at 1.84 Å (4 O), Ga at 2.06 Å (5 O), In at 2.08 Å (4 O)", "moved_from_there_Å": 0.29, "in_the_perfect_film_in_r²SCAN": {"C_Q_MHz": 5.23, "η": 0.42}, "C_Q_MHz": {"r²SCAN": 5.33, "LAK": 4.95, "HSE06": 5.55}, "η": {"r²SCAN": 0.24, "LAK": 0.22, "HSE06": 0.26}}, {"nucleus": "⁷¹Ga of atom 27", "is": "the nearest metal to an H on metal", "neighbours": "O at 1.83, 1.84 and 1.88 Å; H at 1.62 Å; nearest metal Ga at 3.02 Å", "from_the_defect_Å": 1.62, "in_the_perfect_film": "O at 1.83, 1.84, 1.84 and 1.86 Å; nearest metal Ga at 3.02 Å", "moved_from_there_Å": 0.09, "in_the_perfect_film_in_r²SCAN": {"C_Q_MHz": 11.8, "η": 0.24}, "C_Q_MHz": {"r²SCAN": 10.8, "LAK": 10.8, "HSE06": 11.2}, "η": {"r²SCAN": 0.22, "LAK": 0.2, "HSE06": 0.16}}], "other_atoms_within_4_Å": {"columns": "the atom (and its neighbours), its distance from the defect in Å, C_Q in MHz in the perfect film in r²SCAN, the same here in r²SCAN, LAK and HSE06, and η here in r²SCAN", "rows": ["In 19 (5 O and 1 H, was 5 O) 1.93 206 141 139 146 0.45", "O 131 (Ga3) 2.67 4.89 -2.94 -2.75 3.07 0.97", "O 126 (InGa2, was Ga3) 2.75 4.20 5.19 4.88 5.40 0.39", "O 145 (InGa2Zn) 2.77 -3.02 -2.53 -2.38 -2.67 0.92", "O 148 (InGaZn) 2.78 5.27 5.48 5.17 5.63 0.63", "O 83 (Ga2Zn) 2.83 4.85 5.07 4.65 5.31 0.35", "Ga 31 (4 O, was 5 O) 2.84 -22.0 -26.7 -26.9 -27.9 0.63", "O 136 (In4) 2.96 -1.65 1.73 1.66 1.75 0.28", "O 144 (In2Ga) 3.03 5.03 4.84 4.50 5.07 0.48", "O 86 (InGa2) 3.08 4.58 5.17 4.83 5.39 0.84", "Ga 47 (5 O) 3.21 18.3 8.7 8.8 9.1 0.93", "O 172 (In2Ga) 3.23 4.82 5.11 4.72 5.35 0.24", "O 161 (In2Ga2, was InGa2) 3.34 -2.87 -2.34 -2.21 -2.45 0.80", "Ga 24 (4 O) 3.41 18.9 21.5 21.9 22.4 0.54", "In 5 (5 O) 3.81 201 201 200 213 0.40", "O 168 (GaZn2) 3.82 4.21 4.51 4.12 4.73 0.72", "Ga 53 (4 O) 3.82 20.6 26.9 27.0 28.0 0.21", "Zn 63 (4 O) 3.83 24.3 21.4 21.7 21.7 0.51", "O 111 (In2Ga) 3.96 3.97 5.05 4.66 5.34 0.01"]}, "run_times": ["r²SCAN ground state, with core levels and field gradients, in VASP, 2 runs (174 atoms): 748 to 956 s each on 16 vCPUs (AMD EPYC).", "LAK ground state, with core levels and field gradients, in VASP (174 atoms): 685 s on 16 vCPUs (Intel Xeon).", "HSE06 ground state, with core levels and field gradients, in VASP (174 atoms): 3,004 s on 16 vCPUs (Intel Xeon)."]}